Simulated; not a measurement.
{"formula": "Sr2Ag4InSn3", "space_group": "P-4m2", "property": "orbital make-up of the electronic states", "method": {"name": "r²SCAN, with Löwdin's projections of the states", "program": "our DFT code", "known_error": "In our tests on 61 crystals, our DFT code and VASP agreed within 0.05 eV on a centre and 1 point on a share nine times in ten, but another choice of orbitals often changes a share by 10 to 60% of itself, and typically moves a centre by 0.1 eV, or by 0.3 for an early metal's d and 0.7 for a metal's p."}, "notes": ["Our DFT code projects the states on free atoms' orbitals, made orthogonal by Löwdin's method, and our own script averages over energy, so counts and shares are approximate.", "A shell's centre is the mean energy of the middle 80% of its filled states, over all its element's atoms, and its marks are the means around their 10% and 90% points. Its count includes its share of the bonds, so a formally empty shell has one too.", "Energies are from the Fermi level, and states are counted down to −12 eV, or −17 for In 5s, In 5p, Sn 5s and Sn 5p. A shell may have gaps between its marks, so its centre is a mean and needn't be a level. Weight in a distant band can pull a mark far out, and the centre too.", "Densities of states are of both spins, and are converged to about 5%, except beside narrow peaks and in dips. Those at the Fermi level are averaged over about 0.1 eV, so beside a steep edge they take in its tail.", "The rest of the states lies in shells that aren't named, such as most elements' outer s, or in no orbital, as between the atoms. Most metals' empty p shells aren't projected on, so their neighbours' counts and shares take in part of that weight.", "The empty d shell of Sr is projected on for the shares, and not for the counts.", "The d shell of Sr is wide enough to take in part of the neighbours' states, so its weight at the Fermi level can be too high.", "These states are calculated without spin–orbit coupling, which would split In 5p and Sn 5p."], "values": {"filled_shells": {"Ag 4d": {"electrons_per_atom": 9.8, "centre_eV": -5.09, "lower_mark_eV": -5.7, "upper_mark_eV": -4.2}, "In 5s": {"electrons_per_atom": 1.4, "centre_eV": -5.37, "lower_mark_eV": -8.3, "upper_mark_eV": -1.5}, "In 5p": {"electrons_per_atom": 2.4, "centre_eV": -2.67, "lower_mark_eV": -7.3, "upper_mark_eV": -0.4}, "Sn 5s": {"electrons_per_atom": 1.6, "centre_eV": -7.35, "lower_mark_eV": -8.8, "upper_mark_eV": -2.5}, "Sn 5p": {"electrons_per_atom": 3.4, "centre_eV": -2.3, "lower_mark_eV": -5.5, "upper_mark_eV": -0.4}}, "states_at_the_fermi_level_per_eV_per_atom": 0.42, "mean_states_per_eV_per_atom_in_ranges_from_the_fermi_level": {"−1.5 to 0 eV": 0.49, "−0.3 to 0 eV": 0.46, "0 to 0.3 eV": 0.4, "0 to 1.5 eV": 0.32}, "shares_at_the_fermi_level_percent": {"Sn 5p": 47, "Sr 4d": 20, "In 5p": 12, "Ag 4d": 8, "Sn 5s": 3, "In 5s": 2, "the rest": 9}, "states_at_the_fermi_level_per_eV_per_atom_of_its_element": {"Sr 4d": 0.42, "Ag 4d": 0.078, "In 5s": 0.093, "In 5p": 0.48, "Sn 5s": 0.039, "Sn 5p": 0.65}}, "structure": {"cell": {"a": 4.635, "c": 11.8}, "sites": [["Sr", "2g", 0, 0.5, 0.2425], ["Ag", "1a", 0, 0, 0], ["Ag", "1b", 0.5, 0.5, 0], ["Ag", "2g", 0, 0.5, 0.639], ["In", "1c", 0.5, 0.5, 0.5], ["Sn", "1d", 0, 0, 0.5], ["Sn", "2g", 0, 0.5, 0.8686]], "relaxed_in": "r²SCAN", "starting_structure": "a calculated one from the Alexandria database"}, "ground_state": {"method": "r²SCAN", "program": "our DFT code", "energy_above_hull_meV_per_atom": 17, "magnetic_order": "none"}, "notes_on_the_results": {"notes": ["Within 1.5 eV of the Fermi level the density of states, per eV and atom and averaged over about 0.1 eV, is highest (0.56) at −0.60 eV. It stays above half of that from −2.68 to +0.88 eV, which reaches beyond those 1.5 eV. Within 1.5 eV of the Fermi level it is lowest (0.18) at the upper end of that range."]}, "run_times": {"this_property": ["Our DFT code, r²SCAN single point with density of states, 2 runs (10 atoms, 192 k-points, 1,176-point k-mesh for the density of states): 41 s each on 16 vCPUs (AMD EPYC).", "Of these, the runs added for the analysis of the shells (methods run: r²SCAN) used 11 vCPU-minutes.", "Of these, the runs added for the analysis of the Fermi level (methods run: r²SCAN) used 11 vCPU-minutes.", "A calculation may also rest on runs that weren't added for it."]}}